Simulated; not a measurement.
{"title": "The residual resistivity of amorphous Ta48Si12C40", "composition, at.%": {"Ta": 47.9, "Si": 12.1, "C": 40.0}, "series": ["The residual resistivity of amorphous Ta–Si–C with Ta:Si about 4:1", "The residual resistivity of amorphous Ta–Si–C with about 40 at.% C"], "method": "The Kubo–Greenwood formula, summed by our own script on the levels and velocities of plane-wave PAW DFT in VASP 6.6.1, in r²SCAN, PBEsol and LDA, all on structures that PBEsol relaxed at 520 eV on 2×2×2 k-points. Each method has one self-consistent run on each cell, on 8 other inequivalent k-points, at 400 eV, with a Gaussian smearing of 0.1 eV and the PBE PAW datasets C, Si and Ta. The runs have no spin, and no moments were tried. A periodic cell conducts perfectly by itself, so each one's conductivity, as a mean over directions, was summed with an added scattering rate η of 0.1 to 0.5 eV (a Lorentzian's half width), and fitted to 1/(ρ + aη) + cη. The result is the cells' mean ρ, and the extrapolation is our own. The atoms are at rest, so it leaves out phonons, as well as grain boundaries, surfaces, spin–orbit coupling and localisation beyond the cell.", "structures found by": "Three glasses of 140 atoms in a cube were quenched on the learned potential PET-MAD-XS, which has no spin, with every mass set to 40 u. Each random packing was held at 4200 K for 4 ps, cooled to 1260 K at a fixed volume, in 20 ps, and then further at zero pressure. The learned potential PET-MAD relaxed its atoms, and PBEsol then relaxed those and its volume. That is a far faster quench than any real one, and a deposited film may be less dense, differently ordered, partly crystalline or of several phases.", "our tests": "We haven't tested the size of the glass's cell, or the speed of its quench.", "lab check": "This method missed its lab check on glasses. r²SCAN (or PBEsol, for one with moments) was off by a factor of 1.5 on average, where our limit for passing is 1.35, against the measured resistivities of 14 amorphous alloys of transition metals with Si, Al or N. It was too low for 12 of them, and sevenfold too low for the richest in Si. It also put two of Ti with Si in the wrong order, among three pairs that differ only in composition. All were of two elements, only one had N, and none had Cu, Ru, Rh, Ir, B, C, O or two transition metals.", "results": {"r²SCAN": {"the residual resistivity, in µΩ·cm": 215, "the same from each cell alone, µΩ·cm": [216, 214, 215], "the same from η of 0.2 to 0.6 eV, µΩ·cm": 213, "states at the Fermi level, per eV and atom": 0.32}, "PBEsol": {"the residual resistivity, in µΩ·cm": 204, "the same from each cell alone, µΩ·cm": [207, 201, 205], "the same from η of 0.2 to 0.6 eV, µΩ·cm": 203, "states at the Fermi level, per eV and atom": 0.35}, "LDA": {"the residual resistivity, in µΩ·cm": 204, "the same from each cell alone, µΩ·cm": [206, 200, 204], "the same from η of 0.2 to 0.6 eV, µΩ·cm": 202, "states at the Fermi level, per eV and atom": 0.35}}, "the methods' range, as % of their mean": 5, "each element's rough share of the states at the Fermi level within the atoms' spheres, in r²SCAN, %": {"Ta": 86, "Si": 3, "C": 11}, "the relaxed cells, in PBEsol": {"density, g/cm³": 12.5, "shortest and typical distance from an atom of the first element to the nearest of the second, Å": {"Si–Si": [2.32, 2.94], "Si–C": [1.82, 1.99], "Si–Ta": [2.42, 2.56], "C–C": [1.38, 2.75], "C–Ta": [1.99, 2.13], "Ta–Ta": [2.67, 2.88]}}, "the first cell": {"vectors, Å": [[12.077, 0.0, 0.0], [0.0, 12.077, 0.0], [0.0, 0.0, 12.077]], "atoms, Å": [["C", 11.73, 10.14, 3.26], ["C", 5.4, 11.29, 5.91], ["C", 8.3, 7.62, 3.33], ["C", 5.17, 4.69, 9.7], ["C", 12.04, 0.85, 2.2], ["C", 3.05, 10.9, 11.05], ["C", 10.45, 8.33, 1.32], ["C", 3.47, 11.48, 9.78], ["C", 8.18, 0.35, 4.86], ["C", 2.48, 10.18, 5.85], ["C", 6.28, 8.32, 5.69], ["C", 6.39, 5.67, 0.19], ["C", 9.8, 11.95, 8.8], ["C", 9.29, 0.01, 3.95], ["C", 7.24, 10.17, 3.35], ["C", 4.46, 9.31, 7.97], ["C", 4.24, 8.47, 2.15], ["C", 2.97, 1.86, 6.86], ["C", 1.34, 9.22, 0.72], ["C", 10.18, 1.88, 12.0], ["C", 8.89, 5.38, 1.23], ["C", 11.37, 0.92, 6.14], ["C", 2.15, 8.6, 9.5], ["C", 1.9, 2.88, 11.54], ["C", 0.47, 11.99, 11.44], ["C", 3.41, 7.1, 6.0], ["C", 8.05, 2.83, 7.03], ["C", 0.34, 9.09, 7.36], ["C", 11.24, 8.49, 10.22], ["C", 8.46, 7.46, 11.01], ["C", 9.88, 4.36, 5.07], ["C", 4.1, 9.6, 3.14], ["C", 3.22, 5.82, 0.82], ["C", 11.82, 9.84, 4.65], ["C", 3.64, 0.12, 1.5], ["C", 8.28, 2.24, 2.1], ["C", 2.17, 4.04, 5.13], ["C", 5.12, 3.7, 1.73], ["C", 1.51, 0.15, 4.63], ["C", 1.72, 7.83, 3.75], ["C", 0.07, 6.57, 6.31], ["C", 7.53, 9.33, 0.92], ["C", 6.12, 10.85, 10.43], ["C", 7.18, 2.59, 10.17], ["C", 5.44, 7.53, 9.7], ["C", 9.63, 7.92, 3.96], ["C", 0.18, 0.95, 10.46], ["C", 9.83, 10.99, 0.69], ["C", 0.7, 11.32, 8.57], ["C", 10.63, 5.9, 9.07], ["C", 1.13, 6.51, 3.48], ["C", 6.95, 0.36, 8.24], ["C", 7.09, 10.26, 1.94], ["C", 4.47, 2.09, 11.48], ["C", 11.31, 5.53, 0.44], ["C", 1.85, 5.57, 0.64], ["Si", 0.34, 3.62, 7.58], ["Si", 6.93, 6.0, 3.7], ["Si", 8.82, 9.47, 7.12], ["Si", 10.43, 3.91, 9.0], ["Si", 2.08, 7.35, 10.81], ["Si", 2.13, 5.42, 9.3], ["Si", 5.1, 1.72, 4.08], ["Si", 4.98, 8.31, 0.41], ["Si", 4.51, 11.5, 3.07], ["Si", 11.55, 2.73, 3.03], ["Si", 5.16, 4.25, 3.69], ["Si", 8.47, 3.93, 10.49], ["Si", 7.65, 5.9, 7.64], ["Si", 0.98, 2.56, 9.83], ["Si", 4.29, 4.95, 8.0], ["Si", 1.97, 3.38, 3.37], ["Si", 4.59, 1.8, 7.93], ["Ta", 5.38, 6.31, 5.99], ["Ta", 8.01, 10.81, 9.14], ["Ta", 0.51, 11.09, 6.31], ["Ta", 4.41, 9.3, 5.87], ["Ta", 6.67, 1.16, 6.23], ["Ta", 5.2, 11.28, 8.18], ["Ta", 0.26, 7.39, 8.69], ["Ta", 7.73, 4.28, 5.56], ["Ta", 10.24, 2.81, 6.52], ["Ta", 7.14, 0.27, 2.97], ["Ta", 9.27, 9.76, 2.4], ["Ta", 0.94, 9.94, 10.74], ["Ta", 10.11, 3.75, 1.0], ["Ta", 4.2, 9.35, 10.19], ["Ta", 7.78, 7.09, 1.07], ["Ta", 6.43, 3.6, 8.36], ["Ta", 9.71, 9.19, 11.58], ["Ta", 9.82, 0.7, 1.8], ["Ta", 5.89, 0.92, 10.27], ["Ta", 5.85, 3.73, 11.56], ["Ta", 4.28, 6.16, 10.96], ["Ta", 2.08, 0.92, 2.73], ["Ta", 2.81, 0.83, 11.73], ["Ta", 9.24, 7.69, 8.94], ["Ta", 11.99, 7.58, 0.14], ["Ta", 2.33, 0.74, 8.54], ["Ta", 6.99, 6.09, 10.17], ["Ta", 7.52, 11.35, 0.05], ["Ta", 6.88, 8.89, 10.88], ["Ta", 7.27, 4.1, 1.98], ["Ta", 7.17, 10.38, 5.4], ["Ta", 8.04, 1.89, 12.06], ["Ta", 3.03, 3.68, 1.04], ["Ta", 5.2, 1.57, 1.33], ["Ta", 10.32, 5.68, 6.96], ["Ta", 6.42, 8.32, 7.92], ["Ta", 9.88, 5.89, 11.1], ["Ta", 11.46, 0.09, 4.07], ["Ta", 12.02, 10.87, 1.27], ["Ta", 0.38, 5.12, 2.12], ["Ta", 8.2, 7.42, 5.59], ["Ta", 1.89, 10.14, 3.81], ["Ta", 9.09, 2.37, 3.98], ["Ta", 10.94, 10.08, 8.64], ["Ta", 3.57, 7.4, 8.23], ["Ta", 11.59, 7.98, 3.08], ["Ta", 2.37, 10.05, 7.98], ["Ta", 8.56, 1.67, 8.72], ["Ta", 9.52, 5.68, 3.37], ["Ta", 9.54, 11.95, 6.51], ["Ta", 4.16, 3.34, 5.88], ["Ta", 0.22, 1.9, 0.4], ["Ta", 10.32, 0.04, 10.96], ["Ta", 5.01, 6.11, 1.8], ["Ta", 3.2, 10.18, 0.95], ["Ta", 11.55, 0.98, 8.34], ["Ta", 10.85, 8.39, 6.01], ["Ta", 1.23, 2.06, 5.65], ["Ta", 0.03, 4.79, 4.92], ["Ta", 0.67, 4.67, 11.22], ["Ta", 3.04, 5.84, 4.21], ["Ta", 3.46, 0.08, 5.65], ["Ta", 1.99, 5.45, 6.78], ["Ta", 2.25, 7.5, 1.72], ["Ta", 6.04, 8.39, 3.51], ["Ta", 1.6, 8.15, 5.87], ["Ta", 3.47, 3.22, 10.02]]}, "notes_on_the_results": {"doubts": ["Up to 19 of a cell's light atoms ended within 1.6 Å of another, and so are bonded to each other."]}, "run_times": ["melting and quenching, on the learned potential PET-MAD-XS, 3 runs (140 atoms): 710 to 768 s each on 4 vCPUs (Intel Xeon).", "relaxations with the learned potential PET-MAD, and not DFT, 3 runs (140 atoms): 19 to 23 s each on 4 vCPUs (Intel Xeon).", "PBEsol relaxation, in VASP, 9 runs (140 atoms): 347 to 1,894 s each on 32 vCPUs (AMD EPYC, Intel Xeon).", "r²SCAN single point with optical matrix elements, in VASP, 3 runs (140 atoms): 573 to 763 s each on 32 vCPUs (AMD EPYC, Intel Xeon).", "PBEsol single point with optical matrix elements, in VASP, 3 runs (140 atoms): 305 to 448 s each on 32 vCPUs (AMD EPYC).", "LDA single point with optical matrix elements, in VASP, 3 runs (140 atoms): 399 to 547 s each on 32 vCPUs (AMD EPYC)."]}